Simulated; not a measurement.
{"formula": "Li2MgVF6", "space_group": "R3", "property": "band gap", "method": {"name": "HSE06, without phonons or spin–orbit coupling", "program": "dft", "known_error": "In our tests on 44 magnetic insulators of 3d metals, HSE06 missed the measured gap, mostly an edge of absorption, by 0.7 eV on average, and was usually too wide."}, "notes": ["Excitations within a partly filled d shell can absorb light far below this gap.", "Coordinates of k are in the reciprocal axes of the conventional cell.", "The remaining notes are on the crystal's structure and ground state.", "r²SCAN+U can choose the wrong magnetic order, or give one to a crystal that really has none."], "caution": "The crystal's structure or ground state is in some doubt; see the notes after the results.", "values": {"band_gap_eV": 4.32, "gap_type": "direct", "valence_top_at": "Γ", "conduction_bottom_at": "Γ", "least_direct_gap_eV": 4.32, "sizes_of_the_largest_moments_within_atomic_spheres_μB": {"V": 2.29}}, "structure": {"cell": {"a": 5.085, "c": 13.894}, "sites": [["Li", "3a", 0, 0, 0], ["Li", "3a", 0, 0, 0.4975], ["Mg", "3a", 0, 0, 0.2062], ["V", "3a", 0, 0, 0.7052], ["F", "9b", 0.0048, 0.6995, 0.1142], ["F", "9b", 0.0183, 0.3431, 0.2776]], "relaxed_in": "r²SCAN+U (U = 1 eV on V)", "starting_structure": "a calculated one from the Alexandria database"}, "ground_state": {"method": "r²SCAN+U", "program": "dft", "energy_above_hull_meV_per_atom": 20, "band_gap_eV": 3.3, "magnetic_order": "ferromagnetic", "kind_of_order_is_decided_in_this_method": false}, "notes_on_the_results": {"notes": ["Both edges belong to the majority spin.", "The valence bands are as high at a point near k = (0, 0, 1.07), to within 0.01 eV.", "The remaining notes are on the crystal's structure and ground state.", "The magnetic order is undecided, since the lowest states are too close to rank with confidence.", "The gap depends on the order: in r²SCAN+U and on the same k-points, another state, with opposed spins and no net moment, has a gap that is 0.18 eV wider."]}, "run_times": {"this_property": ["HSE06 single point with band energies (10 atoms, 4×4×4 k-mesh, bands at 1 k-point, spin-polarised): 28 s on 16 vCPUs (Intel Xeon)."]}}